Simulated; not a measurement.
{"formula": "LiI", "space_group": "Fm-3m", "property": "relaxed structure and ground state", "method": {"name": "LAK", "program": "VASP 6.6.1", "in_general": "The crystal is relaxed with density functional theory in VASP, a plane-wave PAW code, using LAK, a meta-GGA functional, with spin. DFT starts from a learned potential's guess (PET-MAD or PET-OMat) where that lies near the starting structure, and from the starting structure too where the guess goes far. A few collinear magnetic orders are tried wherever a moment survives, and the relaxation keeps the starting symmetry unless such an order lowers it. All this is at 0 K, for perfectly ordered crystals, without zero-point energy, spin–orbit coupling, a Hubbard U or long-range dispersion forces. VASP gives the energies, forces and stresses, and our own optimiser moves the atoms and the cell, with the stress corrected for the finite cutoff.", "caveats": ["Spin–orbit coupling, which is left out, may narrow this gap. In our tests on 207 iodides, pooled over methods from PBE and r²SCAN to hybrids and G₀W₀, it took 0.2 eV off the gap in the median, and up to 0.5."]}, "structure": {"cell": {"a": 6.106}, "sites": [["Li", "4a", 0, 0, 0], ["I", "4b", 0.5, 0.5, 0.5]], "relaxed_in": "LAK", "starting_structure": "a measured one from the Crystallography Open Database", "before_relaxation": {"space_group": "Fm-3m", "cell": {"a": 6}, "sites": [["Li", "4a", 0, 0, 0], ["I", "4b", 0.5, 0.5, 0.5]]}}, "values": {"volume_Å3_per_atom": 28.46, "density_g_per_cm3": 3.9, "formation_energy_eV_per_atom": -1.297, "band_gap_eV": 5.14, "least_direct_gap_eV": 5.25, "magnetic_order": "none"}, "measured": ["Measured at an unlisted temperature: a = 6.000 Å (Wyckoff, Crystal Structures, volume 1, 1963; COD 9008669). The relaxed volume is 5.4% larger."], "notes_on_the_results": {"notes": ["Relaxed LiI: space group Fm-3m, 2 atoms in the primitive cell, 28.46 Å³ per atom, 3.90 g/cm³", "Neighbours: Li has 6 I at 3.05 Å [LiI₆ octahedron]. I has 6 Li at 3.05 Å.", "Formation energy: −1.297 eV per atom, from bcc Li (space group Im-3m) and solid I₂ (space group Cmce).", "Magnetism: no moments survive from a start with parallel spins.", "Band gap (LAK): 5.14 eV, indirect, from a point near k = (0.17, 0.17, 0) to X. The least direct gap is 5.25 eV, at Γ. Spin–orbit coupling, which is left out, may narrow this gap. In our tests on 207 iodides, pooled over methods from PBE and r²SCAN to hybrids and G₀W₀, it took 0.2 eV off the gap in the median, and up to 0.5. Here k is in the reciprocal axes of the conventional cell."]}, "run_times": {"this_calculation": ["VASP, LAK single point, 2 runs (2 atoms): 30 s (5×5×5 k-mesh, spin-polarised, light settings) and 36 s (7×7×7 k-mesh) on 4 vCPUs (AMD EPYC).", "The learned potential PET-OMat, finite-difference Hessian to precondition DFT's relaxation (2 atoms): 8 s on 4 vCPUs (Intel Xeon).", "VASP, LAK relaxation (2 atoms, 5×5×5 k-mesh, 4 steps): 1.8 min on 4 vCPUs (AMD EPYC).", "VASP, LAK single point with band energies (2 atoms, 6×6×6 k-mesh, bands at 61 k-points): 89 s on 4 vCPUs (AMD EPYC).", "Together these used 18 vCPU-minutes."]}}